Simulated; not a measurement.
{"formula": "Rh3In3Sn", "space_group": "R-3m", "property": "relaxed structure and formation energy", "method": {"name": "r²SCAN", "program": "dft", "known_error": "On alloys and other crystals with few anions or none in our tests, it missed measured formation enthalpies by 0.05 eV per atom and volumes by 1.5% on average. Its competing phases and elements may have used any of our builds. Put on one zero, their energies agreed within 0.13 meV per atom in nine of ten, but about one magnetic run in fifty ended in another state."}, "notes": ["A learned potential took the relaxation's first steps, and DFT finished it. No distortion of lower symmetry was looked for, except any that an order of spins or orbitals brings, so the crystal may be unstable against one.", "The values with spin–orbit coupling rest on a further run, with no atom moved. All the others leave it out.", "The hull is built from a list of measured and predicted phases of these elements, in the same method. Most of those were relaxed by a learned potential and then loosely by DFT, which in a few left the potential's cell as it was.", "In our tests the cohesive energies of 22 transition metals missed by 0.4 eV per atom on average, and a compound carries its elements' errors in proportion.", "The states at the Fermi level are averaged over about 0.1 eV.", "The formation energy is relative to fcc Rh, tetragonal In and grey Sn.", "Our list of phases has no other structure of this formula, so none was compared.", "r²SCAN puts grey tin, the reference for Sn, about 0.1 eV per atom too far below white tin, the metal (against the real difference in Mehl et al., arXiv:2010.07168). So a metal's formation energy can be about 0.1 eV too high for each Sn atom, as our fit to measured intermetallics also finds, with a wide scatter. That changes its energy above the hull only where elemental Sn is a competing phase."], "structure": {"cell": {"a": 8.975, "c": 5.567}, "sites": [["Rh", "9d", 0.5, 0, 0.5], ["In", "9e", 0.5, 0, 0], ["Sn", "3a", 0, 0, 0]], "relaxed_in": "r²SCAN", "before_relaxation": {"source": "a calculated one from the Alexandria database", "space_group": "R-3m", "cell": {"a": 9.055, "c": 5.631}, "sites": [["Rh", "9d", 0.5, 0, 0.5], ["In", "9e", 0.5, 0, 0], ["Sn", "3a", 0, 0, 0]]}}, "values": {"formation_energy_eV_per_atom": -0.424, "energy_above_hull_meV_per_atom": 73, "cohesive_energy_eV_per_atom": 4.25, "band_gap_eV": 0.0, "states_at_fermi_level_per_eV_per_atom": 0.44, "unenhanced_sommerfeld_coefficient_mJ_per_K2_per_mol_of_atoms": 1.04, "density_g_per_cm3": 9.9, "volume_Å3_per_atom": 18.49, "magnetic_order": "none", "formation_energy_with_spin_orbit_eV_per_atom": -0.424, "band_gap_with_spin_orbit_eV": 0.0, "states_at_fermi_level_with_spin_orbit_per_eV_per_atom": 0.44, "dimensions_of_bonding": 3, "is_polar": false, "nearest_neighbours_Å": {"Rh–In": 2.75, "Rh–Sn": 2.75}, "neighbours": {"Rh": "6 In (4 at 2.75 and 2 at 2.78 Å), 2 Sn at 2.75 Å and 4 Rh at 3.19 Å [distorted cuboctahedron]", "In": "6 Rh (4 at 2.75 and 2 at 2.78 Å), 4 In at 3.19 Å and 2 Sn at 3.19 Å", "Sn": "6 Rh at 2.75 Å and 6 In at 3.19 Å"}, "lowest_mixture_of_other_formulas": [{"formula": "Rh5In6", "space_group": "P-3m1", "share_of_atoms": 0.673, "formation_energy_eV_per_atom": -0.512, "structure_is_from": "our own calculations"}, {"formula": "Rh3In3Sn4", "space_group": "Im-3m", "share_of_atoms": 0.204, "formation_energy_eV_per_atom": -0.452, "structure_is_from": "our own calculations"}, {"formula": "RhSn", "space_group": "Pnma", "share_of_atoms": 0.122, "formation_energy_eV_per_atom": -0.488, "structure_is_by_analogy": true}], "energy_above_that_mixture_meV_per_atom": 73}, "notes_on_the_results": {"notes": ["The RhSn in the mixture lies 27 meV per atom below a measured form, which is in space group P2_13 (COD 1538742).", "No lower state came from starting with parallel or opposed spins."]}, "run_times": {"relaxation_and_ground_state": ["The learned potential PET-MAD, first guess at the structure, which DFT may not use (7 atoms): 13 s on 4 vCPUs (AMD EPYC).", "r²SCAN single point, 8 runs: from 11 s (7 atoms, 256 k-points, light settings) to 28 s (14 atoms, 128 k-points, spin-polarised, light settings) on 4 vCPUs (Intel Xeon), summing to 2.5 min.", "r²SCAN single point, 4 runs (spin-polarised, light settings): from 11 s (7 atoms, 7×7×7 k-mesh) to 33 s (14 atoms, 128 k-points) on 16 vCPUs (Intel Xeon), summing to 79 s.", "r²SCAN relaxation (7 atoms, 7×7×7 k-mesh, 5 steps): 24 s on 4 vCPUs (Intel Xeon).", "r²SCAN single point with band energies (7 atoms, 7×7×7 k-mesh, bands at 189 k-points): 31 s on 4 vCPUs (Intel Xeon).", "r²SCAN single point with density of states (7 atoms, 175 k-points, 1,400-point k-mesh for the density of states): 27 s on 4 vCPUs (Intel Xeon).", "r²SCAN+SOC single point with density of states (7 atoms, 175 k-points, 1,400-point k-mesh for the density of states): 25 s on 16 vCPUs (Intel Xeon).", "Together these used 44 vCPU-minutes."]}}